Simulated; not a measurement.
{"formula": "Pt7Zn", "space_group": "Fm-3m", "property": "orbital make-up of the electronic states", "method": {"name": "r²SCAN, with Löwdin's projections of the states", "program": "our DFT code", "known_error": "In our tests on 61 crystals, our DFT code and VASP agreed within 0.05 eV on a centre and 1 point on a share nine times in ten, but another choice of orbitals often changes a share by 10 to 60% of itself, and typically moves a centre by 0.1 eV, or by 0.3 for an early metal's d and 0.7 for a metal's p."}, "notes": ["Our DFT code projects the states on free atoms' orbitals, made orthogonal by Löwdin's method, and our own script averages over energy, so counts and shares are approximate.", "A shell's centre is the mean energy of the middle 80% of its filled states, over all its element's atoms, and its marks are the means around their 10% and 90% points. Its count includes its share of the bonds, so a formally empty shell has one too.", "In our tests against measurement (in arXiv:1505.05245 and arXiv:2007.11150), r²SCAN put the d states of Zn and Cd 1.6 to 3.2 eV too high.", "Energies are from the Fermi level, and states are counted down to −12 eV, or −17 for Zn 3d. A shell may have gaps between its marks, so its centre is a mean and needn't be a level. Weight in a distant band can pull a mark far out, and the centre too.", "Densities of states are of both spins, and are converged to about 5%, except beside narrow peaks and in dips. Those at the Fermi level are averaged over about 0.1 eV, so beside a steep edge they take in its tail.", "The rest of the states lies in shells that aren't named, such as most elements' outer s, or in no orbital, as between the atoms. Most metals' empty p shells aren't projected on, so their neighbours' counts and shares take in part of that weight.", "These states are calculated without spin–orbit coupling, which would split Pt 5d."], "structure": {"cell": {"a": 7.836}, "sites": [["Pt", "4a", 0, 0, 0], ["Pt", "24d", 0, 0.25, 0.25], ["Zn", "4b", 0.5, 0.5, 0.5]], "relaxed_in": "r²SCAN", "starting_structure": "a calculated one from the Open Quantum Materials Database"}, "values": {"filled_shells": {"Pt 5d": {"electrons_per_atom": 9.0, "centre_eV": -3.47, "lower_mark_eV": -6.2, "upper_mark_eV": -0.9}, "Zn 3d": {"electrons_per_atom": 10.0, "centre_eV": -7.34, "lower_mark_eV": -7.6, "upper_mark_eV": -6.1}}, "states_at_the_fermi_level_per_eV_per_atom": 1.16, "mean_states_per_eV_per_atom_in_ranges_from_the_fermi_level": {"−1.5 to 0 eV": 1.02, "−0.3 to 0 eV": 1.12, "0 to 0.3 eV": 0.98, "0 to 1.5 eV": 0.49}, "shares_at_the_fermi_level_percent": {"Pt 5d": 93, "the rest": 7}, "states_at_the_fermi_level_per_eV_per_atom_of_its_element": {"Pt 5d": 1.22, "Zn 3d": 0.006}}, "ground_state": {"method": "r²SCAN", "program": "our DFT code", "energy_above_hull_meV_per_atom": 0, "magnetic_order": "none"}, "notes_on_the_results": {"notes": ["Within 1.5 eV of the Fermi level the density of states, per eV and atom and averaged over about 0.1 eV, is highest (1.30) at the lower end of that range. Within 1.5 eV of the Fermi level it is lowest (0.15) at the upper end of that range."]}, "run_times": {"this_property": ["Our DFT code, r²SCAN single point with density of states (8 atoms, 8×8×8 k-mesh, 15×15×15 k-mesh for the density of states): 23 s on 4 vCPUs (AMD EPYC)."]}}